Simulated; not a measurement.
{"title": "an adsorbed TiF taking F from the terrace, and leaving as TiF₂, on Ti(0001) with 4 F on the cell's terrace", "sort": "a metal adatom's uptake of a ligand, and its desorption", "process": "chemical etching, by neutral molecules or atoms in a vacuum, with no ions, light or solvent", "equation": "*TiF + *F → TiF₂(g)", "notation": "A star marks an atom or group that is bound to the metal, and (g) one molecule in the gas. The adatom is written with every ligand that touches it, whether or not that also touches the terrace.", "surface": "Ti(0001), with one Ti adatom as *TiF, and 4 further F on the terrace in each cell (3.4 per nm²). A learned potential relaxed 240 arrangements, and DFT 3 of the lowest that have just those ligands on the adatom, a further F near it and a whole terrace. The lowest that kept those ligands and the terrace in DFT began the search for paths. But the energies count from a form that r²SCAN+rVV10 puts about 0.11 eV lower. It came from a later check, which compared the minima that DFT had already met with any new ones that a learned potential proposed and DFT relaxed, with the further F at any distance. Another may be lower still.", "series": [{"series": "A metal's adatom takes a ligand from the terrace and desorbs (the element that it takes: F; the atoms of that element that it already has: 1; its other ligands, which are O atoms: 0; the atoms of that element on the cell's terrace: 4)", "what_changes": "the metal and its face", "here": "Ti on Ti(0001)"}, {"series": "A metal's adatom takes a ligand from the terrace and desorbs (the metal and its face: Ti on Ti(0001); the atoms of that element that it already has: 1; its other ligands, which are O atoms: 0; the atoms of that element on the cell's terrace: 4)", "what_changes": "the element that it takes", "here": "F"}, {"series": "A metal's adatom takes a ligand from the terrace and desorbs (the metal and its face: Ti on Ti(0001); the element that it takes: F; its other ligands, which are O atoms: 0; the atoms of that element on the cell's terrace: 4)", "what_changes": "the atoms of that element that it already has", "here": 1}, {"series": "A metal's adatom takes a ligand from the terrace and desorbs (the metal and its face: Ti on Ti(0001); the element that it takes: F; the atoms of that element that it already has: 1; its other ligands, which are O atoms: 0)", "what_changes": "the atoms of that element on the cell's terrace", "here": 4}], "method": {"slab": "The slab was cut from the bulk crystal, with 4 atomic layers. The lowest 2 are held at the bulk's places. For this record DFT relaxed all but the 32 held atoms of the slab's 70 (Ti₆₅F₅), in a periodic cell of 11.71 by 11.71 Å at 120° (1.19 nm²) that is 22.5 Å high.", "dft": "Plane-wave PAW DFT, with a cutoff of 570 eV (around which the plane waves fade out), a 3×3 mesh of k-points centred on Γ, Gaussian smearing of 0.2 eV and a dipole correction. Each gas is one molecule in a box, at the same cutoff. Structures were converged on r²SCAN+rVV10's own forces, to 0.03 eV/Å unless a doubt says otherwise, by our optimiser, in which a learned potential only chooses the next point. Each energy is then a single point with a search for lower electronic states, magnetic ones included. That search keeps the metal's magnetic order.", "search": "Paths were searched with the potential PET-MAD (PET-MAD-S 1.6, learned from r²SCAN without spin), with D3(BJ) added. From 4 choices of reacting atoms it relaxed 384 poses with the bonds half made, tried to climb from 13 of them to saddles, and drove the bonds from 40 other starts, and found 41 paths, repeats included. The choices were of these sorts: with F pulled along the terrace; with F pulled off the terrace. 7 of the lowest paths were then tried in DFT. Each saddle has a negative curvature in DFT, and was followed down on both sides. A lower path, or another reaction altogether, may exist. Beside those counts, a second search from 51 new starts, with another learned potential, offered DFT three further paths. DFT's choice at that stage came from it. A further search with the first potential set a terrace's F down all around the group, and pulled it in from 7 places where it came to rest. That gave no path, or none that looked clearly better, for DFT to follow. The path from those searches leaves out a move of over 1 Å on the terrace. So a learned potential tried 355 hops, turns and uptakes, in search of a whole route, with any minima that the terrace's symmetry or an exchange of like atoms relates taken as one. DFT sized 2 routes, by a few steps of relaxation at new minima, and across the proposed modes of new saddles. The record gives the best that DFT then followed, with each saddle converged and followed down on both sides. Not every saddle's vibrations were calculated, and at those without, only a few directions were tested for a second negative curvature.", "zero_point_terms": "They are harmonic, from the vibrations of 8 atoms at and around the reacting bonds, with all the others held.", "warnings": "The optimiser's points go through the program's interface for dynamics, which can warn of a trajectory's energy whenever the search jumps to an unrelated structure. A real change of electronic state at a given structure shows against its single point, and is then listed as a doubt."}, "known_errors": ["This sort of step hasn't been checked against measurements. In a related check of 14 measured bonds of H, O, Cl and I atoms to metals, r²SCAN+rVV10 overbound by a mean 12% (28% in the four with a halogen), where RPBE erred by 5%.", "In 25 such steps whose site and path were searched again, from other seeds and harder, the barrier moved by a mean 0.09 eV (16%). It fell by 0.1 to 0.2 eV in four, and rose by 0.1 to 0.5 eV in six. ", "Energies are electronic ones, extrapolated to no smearing, with no zero-point, thermal or entropy terms and no spin–orbit coupling. They hold for this slab and coverage, and the slab's size wasn't varied for this case.", "The adatom stands for one that a step edge, an ion or earlier etching has supplied, and the cost of making it isn't included. Real metals often etch through a thicker reacted layer, or as dimers and trimers, which weren't calculated."], "doubts": ["The leaving molecule has an open shell, for which semilocal DFT without spin–orbit coupling is less sure. That bears only on the energies to the gas."], "reacting_bonds": {"mechanism_searched": "The adatom binds one more F, which may also stay bound to the terrace. The path ends at the adsorbed TiF₂, if that has a minimum, and the desorption is then given only as an energy.", "bonds_to_form": ["Ti65–F68"], "bonds_free_to_break_or_stay": ["Ti54–F68", "Ti55–F68", "Ti59–F68"]}, "outcome": "Three saddles were found on the path. The step's largest rise is from the surface before the step to the products apart. At the path's end the new ligand is on 2 terrace atoms.", "values": [{"quantity": "barrier", "definition": "The energy of saddle 3 less that of the surface before the step. It's the path's largest rise from a minimum to a later saddle.", "eV": {"r²SCAN+rVV10": 0.55, "rev-vdW-DF2": 0.51, "RPBE": 0.46}, "agreement": "The slab's 2 methods with dispersion span 0.04 eV, or 7% of r²SCAN+rVV10's value.", "zero_point_term_to_add_eV": {"r²SCAN+rVV10": -0.01}}, {"quantity": "reverse barrier", "definition": "The energy of saddle 3 less that of the path's end. It's the largest such rise on the way back from the path's end, from a minimum that has the new bond, and before any clearly lower one that lacks it.", "eV": {"r²SCAN+rVV10": 0.37, "rev-vdW-DF2": 0.33, "RPBE": 0.32}, "agreement": "The slab's 2 methods with dispersion span 0.04 eV, or 11% of r²SCAN+rVV10's value.", "zero_point_term_to_add_eV": {"r²SCAN+rVV10": -0.02}}, {"quantity": "largest rise", "definition": "Each method's own largest rise from one state to a later one, between the reactants and the products, among the states that it calculated. In r²SCAN+rVV10 it's from the surface before the step to the products apart.", "eV": {"r²SCAN+rVV10": 4.4, "rev-vdW-DF2": 4.46, "RPBE": 3.3}, "agreement": "The slab's 2 methods with dispersion span 0.06 eV, or 1% of r²SCAN+rVV10's value.", "zero_point_term_to_add_eV": {"r²SCAN+rVV10": -0.05}}, {"quantity": "reaction energy", "definition": "The energy of the products apart less that of the surface before the step. It's negative where the step releases energy. The surface after is the lowest of 3 relaxed forms.", "eV": {"r²SCAN+rVV10": 4.4, "rev-vdW-DF2": 4.46, "RPBE": 3.3}, "agreement": "The slab's 2 methods with dispersion agree on the sign, and span 0.06 eV, or 1% of r²SCAN+rVV10's value. RPBE, without dispersion, has the same sign as r²SCAN+rVV10.", "zero_point_term_to_add_eV": {"r²SCAN+rVV10": -0.05}}, {"quantity": "reaction energy before anything leaves", "definition": "The energy of the path's end less that of the surface before the step. The path's end may not be the adsorbed product's lowest form.", "eV": {"r²SCAN+rVV10": 0.18, "rev-vdW-DF2": 0.17, "RPBE": 0.14}, "zero_point_term_to_add_eV": {"r²SCAN+rVV10": 0.0}}, {"quantity": "desorption energy of what leaves", "definition": "The energy of the products apart less that of the path's end. It includes the surface's relaxation afterwards, and no barrier to it was searched for. The path's end may not be the adsorbed product's lowest form.", "eV": {"r²SCAN+rVV10": 4.22, "rev-vdW-DF2": 4.29, "RPBE": 3.16}, "agreement": "The slab's 2 methods with dispersion agree on the sign, and span 0.07 eV, or 2% of r²SCAN+rVV10's value. RPBE, without dispersion, has the same sign as r²SCAN+rVV10.", "zero_point_term_to_add_eV": {"r²SCAN+rVV10": -0.05}}, {"quantity": "reaction energy to the lowest adsorbed product found", "definition": "The energy of the lowest adsorbed product found, less that of the surface before the step. It came from a later check, which compared the minima that DFT had already met with any new ones that a learned potential proposed and DFT relaxed. No path to it is given. In it the adatom is on 4 terrace atoms, and has F at 1.97 Å (on 1 terrace atom) and F at 2.02 Å (on 2 terrace atoms).", "eV": {"r²SCAN+rVV10": 0.11, "rev-vdW-DF2": 0.12, "RPBE": -0.02}}, {"quantity": "desorption energy from the lowest adsorbed product found", "definition": "The energy of the products apart less that of this adsorbed product. No barrier to it was searched for.", "eV": {"r²SCAN+rVV10": 4.29, "rev-vdW-DF2": 4.34, "RPBE": 3.32}, "agreement": "The slab's 2 methods with dispersion agree on the sign, and span 0.05 eV, or 1% of r²SCAN+rVV10's value. RPBE, without dispersion, has the same sign as r²SCAN+rVV10."}], "rate_constants": {"about": "log₁₀ of rates in s⁻¹ over one saddle at one site, by harmonic transition-state theory. Each takes its method's energies, and r²SCAN+rVV10's quantum vibrations of the atoms that the zero-point terms cover, with those under 50 cm⁻¹ raised to that. The spread is that of the methods with dispersion. It isn't the whole error, since tunnelling, other paths, anharmonic motion and the other atoms' entropy are left out. None is given where a barrier is too low for the theory, or from a molecule that the method binds by under 3kT. They haven't been checked against measurements, and aren't rates of growth or etching.", "tables": [{"of": "From the surface before the step over saddle 3. The products lie above this saddle, so the whole step can be far slower.", "rates": [{"celsius": 25, "log10_per_second": {"r²SCAN+rVV10": 3.4, "rev-vdW-DF2": 4.2, "RPBE": 5.0}, "spread_in_decades": 0.8}, {"celsius": 250, "log10_per_second": {"r²SCAN+rVV10": 7.4, "rev-vdW-DF2": 7.8, "RPBE": 8.3}, "spread_in_decades": 0.4}, {"celsius": 600, "log10_per_second": {"r²SCAN+rVV10": 9.5, "rev-vdW-DF2": 9.8, "RPBE": 10.1}, "spread_in_decades": 0.3}]}, {"of": "Backwards from the path's end over saddle 3.", "rates": [{"celsius": 25, "log10_per_second": {"r²SCAN+rVV10": 6.6, "rev-vdW-DF2": 7.2, "RPBE": 7.5}, "spread_in_decades": 0.6}, {"celsius": 250, "log10_per_second": {"r²SCAN+rVV10": 9.3, "rev-vdW-DF2": 9.6, "RPBE": 9.8}, "spread_in_decades": 0.3}, {"celsius": 600, "log10_per_second": {"r²SCAN+rVV10": 10.7, "rev-vdW-DF2": 10.9, "RPBE": 11.0}, "spread_in_decades": 0.2}]}]}, "notes": ["In the surface after the step the other adsorbed F atoms are in the lowest arrangement that was relaxed for this record, so the energies to the gas include their rearranging.", "rev-vdW-DF2's values are less sure, since the program warned of the surface before the step, the surface after the step, saddle 1, saddle 2, intermediate 2, saddle 3 and the path's end (unconfirmed state).", "In rev-vdW-DF2 the atoms' moments differ much from r²SCAN+rVV10's in the surface before the step, the surface after the step, saddle 1, saddle 2, intermediate 2, saddle 3 and the path's end.", "In RPBE the atoms' moments differ much from r²SCAN+rVV10's in the surface before the step, the surface after the step, saddle 1, saddle 2, intermediate 2, saddle 3 and the path's end."], "states": {"about": "All of these are r²SCAN+rVV10's, unless a key names another method. An atom's number is its place in the cell, and a bonded neighbour is any atom within about 1.3 times the sum of the covalent radii, which at a saddle can be a mere contact. Energies count from the surface before the step, with any arriving gas far away. An imaginary wavenumber is from DFT's curvature along a direction that the optimiser's model gave, so its size is a lower limit. Bader's charges are left out where their basins were doubtful, and on a slab with covalent bonds between like atoms, where their signs can mislead. Löwdin's are on another scale, and are too positive by the electrons that their orbitals miss, as their mean shows. Atoms' moments are Hirshfeld's. Where a molecule has no bound empty level, its LUMO is a state of its box. A d band's centre is taken from 10 eV below the Fermi level to 5 eV above. The dipole is the whole cell's, and is positive where its positive end is on top.", "in_order": [{"state": "the surface before the step", "is": "a minimum", "energy_eV": 0.0, "lengths_Å": {"Ti65–F68": 5.93, "Ti54–F68": 2.06, "Ti55–F68": 3.66, "Ti59–F68": 4.56}, "bonded_neighbours_Å": {"Ti54": "F68 2.06, 9 Ti at 2.74 to 3.00", "Ti55": "9 Ti at 2.78 to 3.07", "Ti59": "F69 2.11, 9 Ti at 2.81 to 2.95", "Ti65": "F66 2.02, Ti60 2.29, Ti61 3.02, Ti57 3.11, Ti64 3.25, Ti56 3.33", "F68": "Ti54 2.06, Ti49 2.09, Ti50 2.11"}, "loewdin_charges_e": {"Ti54": 0.31, "Ti55": 0.23, "Ti59": 0.36, "Ti65": 0.39, "F68": -0.5, "mean of all atoms": 0.16}, "moments_muB": {"cell": 11.83, "Ti54": -0.7, "Ti55": -1.21, "Ti59": -0.69, "Ti65": 1.23, "F68": -0.04}, "work_function_eV": 3.74, "d_band_centres_from_the_fermi_level_eV": {"Ti54": 0.96, "Ti55": 1.07, "Ti59": 0.98, "Ti65": 1.13}, "cell's_moment_by_method_muB": {"r²SCAN+rVV10": 11.8, "rev-vdW-DF2": 10.6, "RPBE": 12.6}, "dipole_e_Å": 0.24}, {"state": "the path's start", "is": "a minimum", "energy_eV": 0.0, "lengths_Å": {"Ti65–F68": 5.93, "Ti54–F68": 2.06, "Ti55–F68": 3.66, "Ti59–F68": 4.56}}, {"state": "saddle 1", "is": "a saddle", "energy_eV": 0.47, "lengths_Å": {"Ti65–F68": 5.39, "Ti54–F68": 2.01, "Ti55–F68": 2.66, "Ti59–F68": 3.94}, "angles_deg": {"Ti54–F68–Ti65": 84, "Ti55–F68–Ti65": 34, "Ti59–F68–Ti65": 41}, "imaginary_wavenumber_per_cm": 123, "bonded_neighbours_Å": {"Ti54": "F68 2.01, 9 Ti at 2.74 to 3.13", "Ti55": "9 Ti at 2.84 to 3.03", "Ti59": "F69 2.10, 9 Ti at 2.80 to 2.94", "Ti65": "F66 2.02, Ti60 2.30, Ti61 3.03, Ti57 3.13, Ti64 3.24, Ti56 3.33", "F68": "Ti54 2.01, Ti50 2.02"}, "loewdin_charges_e": {"Ti54": 0.31, "Ti55": 0.3, "Ti59": 0.36, "Ti65": 0.39, "F68": -0.52, "mean of all atoms": 0.15}, "moments_muB": {"cell": 12.26, "Ti54": -0.53, "Ti55": -1.2, "Ti59": -0.64, "Ti65": 1.26, "F68": -0.05}, "work_function_eV": 3.73, "dipole_e_Å": 0.24, "other_bonds_since_the_reactants": "Ti49–F68 parted"}, {"state": "intermediate 1", "is": "a minimum", "energy_eV": 0.35, "lengths_Å": {"Ti65–F68": 4.84, "Ti54–F68": 2.12, "Ti55–F68": 2.11, "Ti59–F68": 3.67}, "other_bonds_since_the_reactants": "Ti49–F68 parted"}, {"state": "saddle 2", "is": "a saddle", "energy_eV": 0.53, "lengths_Å": {"Ti65–F68": 4.4, "Ti54–F68": 2.01, "Ti55–F68": 2.03, "Ti59–F68": 3.1}, "angles_deg": {"Ti54–F68–Ti65": 121, "Ti55–F68–Ti65": 53, "Ti59–F68–Ti65": 53}, "imaginary_wavenumber_per_cm": 130, "bonded_neighbours_Å": {"Ti54": "F68 2.01, 9 Ti at 2.74 to 3.06", "Ti55": "F68 2.03, 9 Ti at 2.80 to 3.02", "Ti59": "F69 2.08, 9 Ti at 2.78 to 3.06", "Ti65": "F66 2.01, Ti60 2.30, Ti61 3.05, Ti57 3.09, Ti64 3.28, Ti56 3.33", "F68": "Ti54 2.01, Ti55 2.03"}, "loewdin_charges_e": {"Ti54": 0.32, "Ti55": 0.38, "Ti59": 0.39, "Ti65": 0.39, "F68": -0.52, "mean of all atoms": 0.16}, "moments_muB": {"cell": 11.62, "Ti54": -0.61, "Ti55": -0.85, "Ti59": -0.61, "Ti65": 1.34, "F68": -0.05}, "work_function_eV": 3.7, "dipole_e_Å": 0.26, "other_bonds_since_the_reactants": "Ti49–F68 and Ti50–F68 parted"}, {"state": "intermediate 2", "is": "a minimum", "energy_eV": 0.0, "lengths_Å": {"Ti65–F68": 3.82, "Ti54–F68": 2.06, "Ti55–F68": 2.1, "Ti59–F68": 2.09}, "bonded_neighbours_Å": {"Ti54": "F68 2.06, 9 Ti at 2.74 to 2.98", "Ti55": "F68 2.10, 9 Ti at 2.82 to 3.07", "Ti59": "F68 2.09, F69 2.11, 9 Ti at 2.81 to 3.00", "Ti65": "F66 2.01, Ti60 2.30, Ti61 3.02, Ti57 3.07, Ti64 3.28, Ti56 3.34", "F68": "Ti54 2.06, Ti59 2.09, Ti55 2.10"}, "loewdin_charges_e": {"Ti54": 0.33, "Ti55": 0.38, "Ti59": 0.5, "Ti65": 0.4, "F68": -0.5, "mean of all atoms": 0.16}, "moments_muB": {"cell": 11.09, "Ti54": -0.84, "Ti55": -0.93, "Ti59": -0.5, "Ti65": 1.33, "F68": -0.05}, "work_function_eV": 3.7, "dipole_e_Å": 0.26, "other_bonds_since_the_reactants": "Ti49–F68 and Ti50–F68 parted"}, {"state": "saddle 3", "is": "a saddle", "energy_eV": 0.55, "lengths_Å": {"Ti65–F68": 2.71, "Ti54–F68": 3.01, "Ti55–F68": 2.06, "Ti59–F68": 2.05}, "angles_deg": {"Ti54–F68–Ti65": 146, "Ti55–F68–Ti65": 86, "Ti59–F68–Ti65": 87}, "imaginary_wavenumber_per_cm": 179, "bonded_neighbours_Å": {"Ti54": "9 Ti at 2.72 to 3.01", "Ti55": "F68 2.06, 10 Ti at 2.82 to 3.29", "Ti59": "F68 2.05, F69 2.12, 10 Ti at 2.82 to 3.31", "Ti65": "F66 2.02, Ti60 2.26, Ti61 3.08, Ti57 3.13, Ti64 3.23, Ti56 3.25, Ti55 3.29, Ti59 3.31", "F68": "Ti59 2.05, Ti55 2.06"}, "loewdin_charges_e": {"Ti54": 0.22, "Ti55": 0.39, "Ti59": 0.51, "Ti65": 0.46, "F68": -0.54, "mean of all atoms": 0.16}, "moments_muB": {"cell": 10.11, "Ti54": -1.15, "Ti55": -1.01, "Ti59": -0.53, "Ti65": 0.99, "F68": -0.04}, "work_function_eV": 3.77, "dipole_e_Å": 0.22, "other_bonds_since_the_reactants": "Ti49–F68 and Ti50–F68 parted"}, {"state": "the path's end", "is": "a minimum", "energy_eV": 0.18, "lengths_Å": {"Ti65–F68": 2.04, "Ti54–F68": 3.69, "Ti55–F68": 2.21, "Ti59–F68": 2.19}, "bonded_neighbours_Å": {"Ti54": "9 Ti at 2.69 to 3.00", "Ti55": "F68 2.21, 10 Ti at 2.74 to 3.17", "Ti59": "F69 2.11, F68 2.19, 10 Ti at 2.74 to 3.19", "Ti65": "F66 2.03, F68 2.04, Ti60 2.28, Ti61 3.12, Ti57 3.17, Ti55 3.17, Ti59 3.19, Ti64 3.22, Ti56 3.23", "F68": "Ti65 2.04, Ti59 2.19, Ti55 2.21"}, "loewdin_charges_e": {"Ti54": 0.15, "Ti55": 0.39, "Ti59": 0.52, "Ti65": 0.54, "F68": -0.53, "mean of all atoms": 0.16}, "moments_muB": {"cell": 8.69, "Ti54": -1.33, "Ti55": -1.26, "Ti59": -0.76, "Ti65": 0.84, "F68": -0.04}, "work_function_eV": 3.77, "dipole_e_Å": 0.22, "other_bonds_since_the_reactants": "Ti49–F68 and Ti50–F68 parted"}, {"state": "the surface after the step", "is": "a minimum", "bonded_neighbours_Å": {"Ti54": "F70 2.09, 9 Ti at 2.77 to 2.98", "Ti55": "F69 2.09, 9 Ti at 2.78 to 2.97", "Ti59": "9 Ti at 2.72 to 2.97"}, "loewdin_charges_e": {"Ti54": 0.33, "Ti55": 0.34, "Ti59": 0.18, "mean of all atoms": 0.17}, "moments_muB": {"cell": 4.9, "Ti54": -0.93, "Ti55": -0.93, "Ti59": -1.35}, "work_function_eV": 3.99, "cell's_moment_by_method_muB": {"r²SCAN+rVV10": 4.9, "rev-vdW-DF2": 10.4, "RPBE": 9.9}, "dipole_e_Å": 0.06}, {"state": "the leaving gas", "is": "a molecule of TiF₂", "lengths_Å": {"Ti65–F68": 1.79}, "bonded_neighbours_Å": {"Ti65": "F66 1.79, F68 1.79", "F68": "Ti65 1.79"}, "bader_charges_e": {"Ti65": 1.41, "F68": -0.7}, "loewdin_charges_e": {"Ti65": 1.09, "F68": -0.49, "mean of all atoms": 0.04}, "moments_muB": {"molecule": 2.0, "Ti65": 1.98}, "homo_lumo_gap_eV": {"r²SCAN+rVV10": 1.39}}]}, "structures": {"about": "Positions in Å of the reacting groups and the atoms that hold them, with the vacuum along +z. The minima and saddles are r²SCAN+rVV10's. The slab is periodic in its plane, so two bonded atoms may be printed a cell apart.", "the path's start": "Ti49 7.25 10.95 12.99; Ti50 -0.03 3.35 13.00; Ti54 2.91 3.40 12.92; Ti55 1.53 5.99 12.99; Ti56 0.15 8.51 12.99; Ti57 1.52 10.98 13.16; Ti59 4.37 5.92 13.05; Ti60 2.92 8.37 12.45; Ti61 4.33 10.83 13.02; Ti64 5.68 8.51 12.91; Ti65 2.99 8.71 14.71; F66 3.02 10.73 14.70; F68 1.52 2.53 14.17", "saddle 1": "Ti49 7.25 10.89 13.00; Ti50 -0.06 3.38 12.98; Ti54 2.92 3.48 12.88; Ti55 1.54 5.95 13.09; Ti56 0.18 8.47 13.01; Ti57 1.51 10.97 13.16; Ti59 4.38 5.92 13.03; Ti60 2.92 8.36 12.46; Ti61 4.34 10.86 13.04; Ti64 5.69 8.52 12.90; Ti65 3.02 8.72 14.73; F66 3.01 10.74 14.71; F68 1.47 3.57 14.28", "saddle 2": "Ti49 7.31 10.95 12.97; Ti50 -0.02 3.38 13.00; Ti54 2.87 3.35 12.89; Ti55 1.48 5.99 13.05; Ti56 0.17 8.50 13.01; Ti57 1.53 10.97 13.16; Ti59 4.42 5.98 13.06; Ti60 2.92 8.37 12.48; Ti61 4.36 10.89 13.06; Ti64 5.70 8.48 12.91; Ti65 3.00 8.75 14.75; F66 3.04 10.77 14.73; F68 2.00 4.49 14.31", "saddle 3": "Ti49 7.29 10.96 12.99; Ti50 -0.05 3.37 12.96; Ti54 2.90 3.36 12.89; Ti55 1.54 6.01 13.11; Ti56 0.17 8.46 12.97; Ti57 1.52 10.94 13.18; Ti59 4.39 5.97 13.10; Ti60 2.92 8.43 12.35; Ti61 4.36 10.85 13.09; Ti64 5.70 8.46 12.88; Ti65 2.98 8.56 14.60; F66 3.01 10.58 14.74; F68 2.97 5.85 14.58", "the path's end": "Ti49 7.29 10.95 13.00; Ti50 -0.03 3.39 12.97; Ti54 2.90 3.40 12.79; Ti55 1.60 5.98 13.19; Ti56 0.18 8.47 12.96; Ti57 1.52 10.94 13.18; Ti59 4.34 5.96 13.19; Ti60 2.92 8.44 12.29; Ti61 4.35 10.86 13.09; Ti64 5.69 8.47 12.86; Ti65 2.97 8.49 14.57; F66 3.00 10.51 14.76; F68 3.00 6.46 14.84"}, "notes_on_the_results": {"doubts": ["This slab's lowest state is magnetic in r²SCAN+rVV10, and more weakly so in RPBE, which wasn't checked against a measurement."]}, "run_times": ["search for an adatom's site with the learned potential PET-MAD and D3(BJ), 2 runs (70 atoms): 254 to 496 s each on 16 vCPUs (AMD EPYC).", "r²SCAN+rVV10 relaxation, with the learned potential PET-MAD choosing the steps, 14 runs (67 to 70 atoms): 388 to 1,494 s each on 32 vCPUs (AMD EPYC, AMD EPYC 9755, Intel Xeon, Intel Xeon Platinum 8375C).", "r²SCAN+rVV10 single point, with a search for lower electronic states, 24 runs (67 to 70 atoms): 399 to 1,158 s each on 32 vCPUs (AMD EPYC, AMD EPYC 9755, Intel Xeon).", "r²SCAN+rVV10 relaxations of a molecule in the DFT code, from several shapes and spins (3 atoms): 614 s on 8 vCPUs (AMD EPYC).", "starts for a second search with the learned potential PET-MAD and D3(BJ), 2 runs (70 atoms): 202 to 450 s each on 8 vCPUs (AMD EPYC, Intel Xeon).", "searches for saddles and their ends with a learned potential, and not DFT, 9 runs (70 atoms): 24 to 61 s each on one shared H100.", "single points on a second search's paths with the learned potential PET-MAD and D3(BJ), 2 runs (70 atoms): 37 to 52 s each on 4 vCPUs (Intel Xeon).", "search for the step's paths with the learned potential PET-MAD and D3(BJ), 2 runs (70 atoms): 1,207 to 1,939 s each on 16 vCPUs (AMD EPYC, Intel Xeon).", "r²SCAN+rVV10 search for saddles and their ends in the DFT code, with the learned potential PET-MAD choosing the steps, 2 runs (70 atoms): 11,323 to 31,315 s each on 32 vCPUs (AMD EPYC 9755, Intel Xeon).", "relaxations with the learned potential PET-MAD and D3(BJ) (67 atoms): 281 s on 8 vCPUs (AMD EPYC).", "r²SCAN+rVV10 relaxation of a molecule in the DFT code, with the learned potential PET-MAD choosing the steps, 2 runs (3 atoms): 265 to 286 s each on 8 vCPUs (Intel Xeon).", "r²SCAN+rVV10 single point of a molecule in the DFT code, with a search for lower electronic states, 2 runs (3 atoms): 60 to 104 s each on 8 vCPUs (AMD EPYC, AMD EPYC 9755).", "rev-vdW-DF2 single point of a molecule in the DFT code, with a search for lower electronic states (3 atoms): 50 s on 8 vCPUs (AMD EPYC).", "RPBE single point of a molecule in the DFT code, with a search for lower electronic states (3 atoms): 73 s on 8 vCPUs (Intel Xeon).", "rev-vdW-DF2 single point, with a search for lower electronic states, 3 runs (70 atoms): 1,108 to 1,461 s each on 32 vCPUs (AMD EPYC 9755).", "RPBE single point, with a search for lower electronic states, 3 runs (70 atoms): 536 to 583 s each on 32 vCPUs (AMD EPYC 9755).", "rev-vdW-DF2 single points on 4 structures in the DFT code, with a search for lower electronic states (70 atoms): 2,640 s on 32 vCPUs (Intel Xeon).", "RPBE single points on 4 structures in the DFT code, with a search for lower electronic states (70 atoms): 4,876 s on 32 vCPUs (Intel Xeon).", "r²SCAN+rVV10 force constants by finite differences in the DFT code, 10 runs (67 to 70 atoms): 1,324 to 5,596 s each on 32 vCPUs (AMD EPYC 9755, Intel Xeon, Intel Xeon Platinum 8488C).", "r²SCAN+rVV10 force constants by finite differences in the DFT code (3 atoms): 248 s on 8 vCPUs (AMD EPYC 9755).", "search for paths from an adatom's other sides with the learned potential PET-MAD and D3(BJ) (70 atoms): 960 s on 16 vCPUs (Intel Xeon).", "relaxations with a learned potential, and not DFT (70 atoms): 1 s on one shared H100.", "r²SCAN+rVV10 rough relaxation of a proposed saddle across its mode in the DFT code, with the learned potential PET-MAD choosing the steps, 7 runs (70 atoms): 793 to 1,180 s each on 32 vCPUs (AMD EPYC 9755).", "r²SCAN+rVV10 rough relaxation of a proposed minimum in the DFT code, with the learned potential PET-MAD choosing the steps, 5 runs (70 atoms): 668 to 1,292 s each on 32 vCPUs (AMD EPYC 9755).", "rev-vdW-DF2 single points on 5 structures in the DFT code, with a search for lower electronic states (70 atoms): 7,658 s on 32 vCPUs (AMD EPYC 9755).", "RPBE single points on 5 structures in the DFT code, with a search for lower electronic states (70 atoms): 2,925 s on 32 vCPUs (AMD EPYC 9755)."]}